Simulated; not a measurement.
{"formula": "GaTe", "space_group": "C2/m", "property": "the gap in a hybrid made for molecules, with unscreened exchange at long range", "method": {"name": "a long-range corrected hybrid, starting from the crystal as relaxed in r²SCAN+rVV10", "program": "dft", "settings": {"hybrid": "LC-wPBE"}, "run_in": "LC-ωPBE", "as_run": ["The DFT code calculated the crystal as relaxed in r²SCAN+rVV10, with no atom moved, in LC-ωPBE, which has no exact exchange at short range and 100% at long range, on PBE."], "in_general": "CAM-B3LYP (Yanai et al., 2004) and LC-ωPBE (Vydrov and Scuseria, 2006) lack a crystal's screening. Spin–orbit coupling and zero-point motion are left out. Allowing for those, in our tests CAM-B3LYP's gaps were 1 to 3 eV too wide in semiconductors and main-group oxides, and LC-ωPBE's 4 to 5, reaching 5 and 7 with partly filled d shells. CAM-B3LYP was within about 1 eV in alkali halides and alkaline-earth fluorides. The DFT code gives the levels and the moments. Our own scripts find the band edges, taking levels between the k-mesh's points from a like hybrid of shorter range.", "caveats": ["Spin–orbit coupling, which is left out, may narrow this gap. In our tests on 257 tellurides, pooled over methods from PBE and r²SCAN to hybrids and G₀W₀, it took 0.2 eV off the gap in the median, and up to 0.6."]}, "notes": ["The DFT code calculated the crystal as relaxed in r²SCAN+rVV10, with no atom moved, in LC-ωPBE, which has no exact exchange at short range and 100% at long range, on PBE."], "structure": {"cell": {"a": 17.595, "b": 4.084, "c": 10.542, "beta": 105.27}, "sites": [["Ga", "4i", 0.0629, 0, 0.0825], ["Ga", "4i", 0.2604, 0, 0.6987], ["Ga", "4i", 0.3623, 0, 0.5829], ["Te", "4i", 0.0409, 0, 0.3254], ["Te", "4i", 0.3395, 0, 0.3248], ["Te", "4i", 0.345, 0, 0.9481]], "relaxed_in": "r²SCAN+rVV10", "starting_structure": "a measured one from the Crystallography Open Database"}, "values": {"band_gap_by_LC-ωPBE_in_eV": 5.87}, "notes_on_the_results": {"notes": ["Band gap (LC-ωPBE): 5.87 eV, indirect, from the zone-boundary point k = (1, 0, −0.5) to a point near k = (0.95, 0, −0.29). At their nearest, the two edges' k-points lie 0.12 Å⁻¹ apart. The least direct gap is 5.89 eV, at a point near k = (1, 0, −0.33). Spin–orbit coupling, which is left out, may narrow this gap. In our tests on 257 tellurides, pooled over methods from PBE and r²SCAN to hybrids and G₀W₀, it took 0.2 eV off the gap in the median, and up to 0.6. r²SCAN+rVV10's own gap is 1.31 eV, and its least direct gap is 1.33 eV. Here k is in the reciprocal axes of the conventional cell."]}, "run_times": {"this_calculation": ["LC-ωPBE single point (12 atoms, 60 k-points): 78 s on 32 vCPUs (AMD EPYC).", "The DFT code, double-range-separated hybrid single point with band energies (12 atoms, 60 k-points, bands at 6 k-points): 4.5 min on 32 vCPUs (Intel Xeon).", "Together these used 3.1 vCPU-hours."]}}